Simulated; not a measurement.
{"formula": "NbRuRhZn", "space_group": "F-43m", "property": "optical response and colour of a metal", "method": {"name": "r²SCAN", "program": "dft", "known_error": "In our tests on 21 metals, its reflectance near 633 nm missed the measured one by 4 percentage points in the median, but by 19 to 28 in copper, TiN and AuAl₂, and in an earlier test by 38 in VN."}, "notes": ["The spectrum is that of independent particles, without local fields or spin–orbit coupling. The free electrons' damping isn't calculated, but taken as 0.1 eV. The transitions between bands are smeared by 0.1 eV, and their lifetimes, which would smooth peaks and dips, are left out.", "A reflectance is a flat surface's at normal incidence, and the colour is that of its mirror reflection in daylight. They and ε are means over polarisations. The film is free-standing and has that mean ε, and the sunlight is AM1.5G. The sphere is far smaller than the wavelength, and a value for a range is a mean over photon energy. The dip is the lowest clear local minimum from 390 to 750 nm, and its place is only rough.", "The lowest plasmon is taken as the first energy at which ε₁ rises through zero with an ε₂ under 2, or under 5 if that zero is sharp. The strongest peak of energy loss can lie far higher. Over 8 eV ε₁ often grazes zero, so the plasmon can be many eV wide, and another zero could have counted. Its energy hasn't been tested against measurement."], "structure": {"cell": {"a": 6.147}, "sites": [["Nb", "4a", 0, 0, 0], ["Ru", "4c", 0.25, 0.25, 0.25], ["Rh", "4d", 0.75, 0.75, 0.75], ["Zn", "4b", 0.5, 0.5, 0.5]], "relaxed_in": "r²SCAN", "starting_structure": "a calculated one from the Alexandria database"}, "values": {"unscreened_plasma_energy_of_free_electrons_eV": 1.83, "lowest_plasmon_eV": 15.49, "interband_onset_eV": null, "reflectance_percent": {"450 nm": 59, "550 nm": 53, "633 nm": 55, "650 nm": 55}, "permittivity_at_633_nm": {"ε1": 17, "ε2": 29}, "dip_in_reflectance": {"wavelength_nm": 530, "reflectance_percent": 52}, "interband_ε2": {"0.5 eV": 42, "0.75 eV": 32, "1 eV": 33, "1.25 eV": 30, "1.5 eV": 28, "2 eV": 28, "3 eV": 43, "5 eV": 11}, "colour_CIELAB": {"L*": 78, "a*": 3, "b*": -5, "C*": 6}, "sunlight_absorbed_by_an_opaque_piece_percent": 44, "daylight_through_a_10_nm_film_percent": 15, "absorption_of_a_small_sphere_in_water_um2_per_um3": {"400 to 700 nm": 6.0, "700 to 1350 nm": 2.9}, "mean_interband_ε2_from_800_to_2500_nm": 32}, "ground_state": {"method": "r²SCAN", "program": "dft", "energy_above_hull_meV_per_atom": 0, "magnetic_order": "none"}, "notes_on_the_results": {"notes": ["The mean ε₁ first rises through zero at 0.14 eV, but with an ε₂ of 128 that is too damped to count as a plasmon. The lowest zero that is sharp, or has little loss, is the plasmon at 15.49 eV.", "Up to 8 eV, the mean ε₂ of the transitions between bands has a local peak of 43 at 2.9 eV. It is already over 1 at 0.3 eV, the lowest energy that is looked at, so no onset is given. A clear window, in which it stays under 1 just above the plasmon, is looked for only where the plasmon lies under 5 eV.", "Between 0.5 and 5 eV, a small sphere of it in water absorbs with its most prominent peak at 2.24 eV, where its cross-section for each volume is 6.1 μm² per μm³ and ε is 15 + 25i. By 5 eV that cross-section has risen further, to 46. The sphere's plasmon needs ε₁ near −3.5 and a small ε₂."]}, "run_times": {"this_property": ["r²SCAN single point with independent-particle optics (4 atoms, 1,024 k-points, 34 empty bands): 2.9 min on 4 vCPUs (AMD EPYC)."]}}